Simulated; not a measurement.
{"formula": "Nb6Co16Si7", "space_group": "Fm-3m", "property": "magnetic ground state among collinear orders", "method": {"name": "r²SCAN", "program": "dft", "known_error": "On metals of V to Ni other than oxides and halides in our tests, it told rightly whether a magnet has a net moment or is an antiferromagnet in 82 of 96, made strong magnets' net moments 14% too large on average, and gave moments to 13 of 22 that have no magnetic order. Its competing phases and elements may have used one too. Put on one zero, their energies agreed within 0.13 meV per atom in nine of ten, but about one magnetic run in fifty ended in another state."}, "notes": ["The moments are spins alone, and a site's is that within a sphere whose radius is about 0.4 of its atom's shortest bond.", "A label such as Co1 counts that element's sites, in the structure's order.", "r²SCAN can give a metal moments that are too large, or that the real one lacks, and can choose the wrong order."], "caution": "Some of these results are doubtful; see the notes after them.", "values": {"magnetic_order": "antiferromagnetic", "kind_of_order_is_decided_in_this_method": true, "net_moment_μB_per_formula_unit": 0.0, "site_moments_μB": {"Co1": [0.94, -0.94], "Co2": [1.23, -1.23]}, "list_of_orders": [{"order": "the ground state's order (spins opposed in all of the Co1–Co1 pairs at 2.64 Å and all of the Co2–Co2 pairs at 3.81 Å)", "energy_meV_per_magnetic_atom": -17.4}, {"order": "spins opposed in 2/3 of the Co1–Co1 pairs at 2.64 Å and 2/3 of the Co2–Co2 pairs at 3.81 Å", "energy_meV_per_magnetic_atom": -13.5}, {"order": "spins opposed in 1/3 of the Co1–Co1 pairs at 2.64 Å and 1/3 of the Co2–Co2 pairs at 3.81 Å", "energy_meV_per_magnetic_atom": -8.3}, {"order": "parallel spins (0.8 μB on Co)", "energy_meV_per_magnetic_atom": 0}]}, "structure": {"cell": {"a": 11.165}, "sites": [["Nb", "24e", 0.2952, 0, 0], ["Co", "32f", 0.1185, 0.1185, 0.1185], ["Co", "32f", 0.3289, 0.3289, 0.3289], ["Si", "4a", 0, 0, 0], ["Si", "24d", 0, 0.25, 0.25]], "relaxed_in": "r²SCAN", "starting_structure": "a calculated one from the Materials Project"}, "ground_state": {"method": "r²SCAN", "program": "dft", "energy_above_hull_meV_per_atom": 0}, "notes_on_the_results": {"notes": ["By their coarse meshes of k-points, the list's energies can be several meV off.", "Spins are parallel out to 2.49 Å, and opposed in all of the Co1–Co1 pairs at 2.65 Å and in none at 3.74 Å.", "This is the lowest state found from 65 collinear starts. The list's distances and energies, per Co, are from rougher runs with fewer k-points, on the structure relaxed from parallel spins. With the two compared states relaxed and with the full k-points, this state lies 18.6 meV per Co below parallel spins. The list leaves out further states, from +32 up."]}}